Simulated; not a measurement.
{"formula": "CaPtAg", "space_group": "Imma", "property": "relaxed structure and formation energy", "method": {"name": "r²SCAN", "program": "our DFT code", "known_error": "On alloys and other crystals with few anions or none in our tests, it missed measured formation enthalpies by 0.05 eV per atom and volumes by 1.5% on average. Its competing phases and elements may have used any of our builds. Put on one zero, their energies agreed within 0.13 meV per atom in nine of ten, but about one magnetic run in fifty ended in another state."}, "notes": ["A learned potential took the relaxation's first steps, and DFT finished it. No distortion of lower symmetry was looked for, except any that an order of spins or orbitals brings, so the crystal may be unstable against one.", "The values with spin–orbit coupling rest on a further run, with no atom moved. All the others leave it out. In our tests on six compounds, our DFT code and VASP differed by 0.01 eV per atom on average in the coupling's effect on the formation energy.", "The hull is built from a list of measured and predicted phases of these elements, in the same method. Most of those were relaxed by a learned potential and then loosely by DFT, which in a few left the potential's cell as it was.", "In our tests the cohesive energies of 22 transition metals missed by 0.4 eV per atom on average, and a compound carries its elements' errors in proportion.", "The states at the Fermi level are averaged over about 0.1 eV.", "The formation energy is relative to fcc Ca, fcc Pt and fcc Ag.", "Our list of phases has no other structure of this formula, so none was compared."], "values": {"formation_energy_eV_per_atom": -0.643, "energy_above_hull_meV_per_atom": 40, "cohesive_energy_eV_per_atom": 4.19, "band_gap_eV": 0.0, "states_at_fermi_level_per_eV_per_atom": 0.31, "unenhanced_sommerfeld_coefficient_mJ_per_K2_per_mol_of_atoms": 0.72, "density_g_per_cm3": 9.56, "volume_Å3_per_atom": 19.87, "magnetic_order": "none", "formation_energy_with_spin_orbit_eV_per_atom": -0.623, "band_gap_with_spin_orbit_eV": 0.0, "states_at_fermi_level_with_spin_orbit_per_eV_per_atom": 0.3, "dimensions_of_bonding": 3, "is_polar": false, "nearest_neighbours_Å": {"Ag–Ag": 2.7, "Pt–Ag": 2.76, "Ca–Pt": 3.21}, "neighbours": {"Ca": "6 Pt (4 at 3.21 and 2 at 3.22 Å), 6 Ag at 3.26 Å and 4 Ca (2 at 3.29 and 2 at 3.47 Å)", "Pt": "4 Ag at 2.76 Å, 2 Pt at 2.82 Å and 6 Ca (4 at 3.21 and 2 at 3.22 Å) [icosahedron]", "Ag": "2 Ag at 2.70 Å, 4 Pt at 2.76 Å and 6 Ca at 3.26 Å [icosahedron]"}, "lowest_mixture_of_other_formulas": [{"formula": "Ca2Pt2Ag", "space_group": "Immm", "share_of_atoms": 0.833, "formation_energy_eV_per_atom": -0.82, "structure_is_by_analogy": true}, {"formula": "Ag", "share_of_atoms": 0.167}], "energy_above_that_mixture_meV_per_atom": 40}, "structure": {"cell": {"a": 5.407, "b": 5.637, "c": 7.82}, "sites": [["Ca", "4e", 0, 0.25, 0.6296], ["Pt", "4a", 0, 0, 0], ["Ag", "4c", 0.25, 0.25, 0.25]], "relaxed_in": "r²SCAN", "before_relaxation": {"source": "a guess, made by putting other elements into a known structure and scaling its cell", "space_group": "Imma", "cell": {"a": 5.374, "b": 5.841, "c": 7.802}, "sites": [["Ca", "4e", 0, 0.25, 0.6248], ["Pt", "4a", 0, 0, 0], ["Ag", "4c", 0.25, 0.25, 0.25]]}}, "notes_on_the_results": {"notes": ["No lower state came from starting with parallel spins."]}, "run_times": {"relaxation_and_ground_state": ["The learned potential PET-MAD, first guess at the structure, which DFT may not use (6 atoms): 11 s on 4 vCPUs (AMD EPYC).", "Our DFT code, r²SCAN single point, 5 runs (6 atoms): from 7 s (300 k-points, light settings) to 16 s (9×9×9 k-mesh) on 4 vCPUs (AMD EPYC), summing to 50 s.", "Our DFT code, r²SCAN relaxation (6 atoms, 7×7×7 k-mesh, 5 steps): 14 s on 4 vCPUs (AMD EPYC).", "Our DFT code, r²SCAN single point with band energies (6 atoms, 384 k-points, bands at 280 k-points): 10 s on 16 vCPUs (AMD EPYC).", "Our DFT code, r²SCAN single point with density of states (6 atoms, 180 k-points, 1,440-point k-mesh for the density of states): 20 s on 4 vCPUs (AMD EPYC).", "Our DFT code, r²SCAN+SOC single point with density of states (6 atoms, 180 k-points, 1,440-point k-mesh for the density of states): 19 s on 16 vCPUs (AMD EPYC).", "Together these used 14 vCPU-minutes."]}}